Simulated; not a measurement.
{"formula": "NiPdP", "space_group": "P4/nmm", "property": "relaxed structure and formation energy", "method": {"name": "r²SCAN", "program": "dft", "known_error": "On compounds other than oxides and halides in our tests, it missed measured formation enthalpies by 0.06 eV per atom and volumes by 1.6% on average. Its competing phases and elements may have used any of our builds. Put on one zero, their energies agreed within 0.13 meV per atom in nine of ten, but about one magnetic run in fifty ended in another state."}, "notes": ["A learned potential took the relaxation's first steps, and DFT finished it. No distortion of lower symmetry was looked for, except any that an order of spins or orbitals brings, so the crystal may be unstable against one.", "The hull is built from a list of measured and predicted phases of these elements, in the same method. Most of those were relaxed by a learned potential and then loosely by DFT, which in a few left the potential's cell as it was.", "In our tests the cohesive energies of 22 transition metals missed by 0.4 eV per atom on average, and a compound carries its elements' errors in proportion.", "The states at the Fermi level are averaged over about 0.1 eV."], "caution": "Some of these results are doubtful; see the notes after them.", "structure": {"origin_choice": 2, "cell": {"a": 3.633, "c": 5.833}, "sites": [["Ni", "2a", 0.75, 0.25, 0], ["Pd", "2c", 0.25, 0.25, 0.3746], ["P", "2c", 0.25, 0.25, 0.7705]], "relaxed_in": "r²SCAN", "before_relaxation": {"source": "a calculated one from the Alexandria database", "space_group": "P4/nmm", "origin_choice": 2, "cell": {"a": 3.659, "c": 5.881}, "sites": [["Ni", "2a", 0.75, 0.25, 0], ["Pd", "2c", 0.25, 0.25, 0.3718], ["P", "2c", 0.25, 0.25, 0.7685]]}}, "values": {"formation_energy_eV_per_atom": -0.484, "energy_above_hull_meV_per_atom": 32, "cohesive_energy_eV_per_atom": 4.53, "band_gap_eV": 0.0, "states_at_fermi_level_per_eV_per_atom": 0.61, "unenhanced_sommerfeld_coefficient_mJ_per_K2_per_mol_of_atoms": 1.45, "density_g_per_cm3": 8.46, "volume_Å3_per_atom": 12.83, "magnetic_order": "none", "dimensions_of_bonding": 3, "is_polar": false, "nearest_neighbours_Å": {"Ni–P": 2.26, "Pd–P": 2.31}, "neighbours": {"Ni": "4 P at 2.26 Å, 4 Ni at 2.57 Å and 4 Pd at 2.84 Å [NiP₄ tetrahedron]", "Pd": "5 P (1 at 2.31 and 4 at 2.70 Å), 4 Ni at 2.84 Å and 4 Pd at 2.96 Å", "P": "4 Ni at 2.26 Å and 5 Pd (1 at 2.31 and 4 at 2.70 Å)"}, "lowest_mixture_of_other_formulas": [{"formula": "Ni2P", "space_group": "Fm-3m", "share_of_atoms": 0.5, "formation_energy_eV_per_atom": -0.524, "structure_is_from": "Alexandria"}, {"formula": "Pd3P", "space_group": "Pnma", "share_of_atoms": 0.4, "formation_energy_eV_per_atom": -0.509, "structure_is_from": "the Materials Project"}, {"formula": "PdP2", "space_group": "C2/c", "share_of_atoms": 0.1, "formation_energy_eV_per_atom": -0.497, "structure_is_from": "the Materials Project"}], "energy_above_that_mixture_meV_per_atom": 32}, "notes_on_the_results": {"notes": ["In a separate calculation of its elastic constants at 0 K, a strain lowered the structure's energy, so it came out mechanically unstable. These values are for it undistorted.", "Through its 4 P, Ni shares edges with 4 Ni and 4 Pd, and corners with 4 Ni (Ni–P–Ni 107°) and 12 Pd. Through its 5 P, Pd shares edges with 4 Ni and 8 Pd, and corners with 12 Ni and 4 Pd (Pd–P–Pd 144°).", "The formation energy is relative to ferromagnetic fcc Ni, fcc Pd (ferromagnetic in r²SCAN, unlike the real metal; the moments lower that metal by about 10 meV per Pd atom) and black P (measured enthalpies usually start from red P or else from white P, which lies higher).", "The Ni₂P in the mixture lies 33 meV per atom below a measured form, which is in space group P-62m (COD 1537576).", "Learned potentials relaxed some other structures of this formula and put them higher, and DFT didn't calculate them, so one may still be lower. The nearest is in space group P-62m, and is estimated to lie about 25 meV per atom higher.", "The relaxed crystal is itself among the listed phases, one built by analogy with a form of CoPdP.", "No lower state came from starting with parallel or opposed spins."]}, "run_times": {"relaxation_and_ground_state": ["The learned potential PET-OMat, first guess at the structure, which DFT may not use (6 atoms): 10 s on 4 vCPUs (AMD EPYC).", "r²SCAN single point, 12 runs: from 5 s (6 atoms, 392 k-points, light settings) to 23 s (12 atoms, 200 k-points, spin-polarised, light settings) on 4 vCPUs, summing to 2.3 min.", "r²SCAN relaxation (6 atoms, 500 k-points, 6 steps): 11 s on 4 vCPUs (AMD EPYC).", "r²SCAN single point with band energies (6 atoms, 576 k-points, bands at 260 k-points): 12 s on 4 vCPUs (AMD EPYC).", "Together these used 11 vCPU-minutes."]}}